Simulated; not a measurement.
{"formula": "CaAs2O6", "space_group": "P-31m", "property": "lattice thermal conductivity", "of": {"temperature_K": 300}, "method": {"name": "the phonons' Boltzmann equation with three-phonon, four-phonon and isotope scattering, and wave-like tunnelling between branches, on forces from r²SCAN", "program": "The DFT code, phono3py 4.13 and FourPhonon 1.3, with our own scripts for the force constants", "known_error": "In our test of r²SCAN near 300 K on 44 crystals that are bonded in three dimensions, it lay typically 13% above single crystals' measured values and 50% above polycrystals', and one in ten was off by a factor of 2."}, "notes": ["The crystal is taken as perfectly ordered, and any mixing of its elements on one kind of site, as in a solid solution, would usually lower the conductivity, and greatly if their masses differ widely.", "The conductivity is a mean over directions, for the perfect lattice as it is at 0 K, whether or not that survives to this temperature.", "The force constants were fitted to the forces in 100 randomly displaced supercells, with Born charges found by perturbation theory with r²SCAN.", "The strongest bonds set the cubic forces' share, which says little of a loosely held atom.", "The carriers' medians are weighted by the heat that each mode carries, and that of the free path needn't be the product of the other two. These medians follow whichever modes still carry the heat, so more scattering can raise them.", "The carriers' speed along a direction is only its part that way, and the figures that name no direction are of the mean.", "Branches are counted from the lowest at each wavevector.", "The phonons' mesh has 1,089 wavevectors, and a listed mode's share of the heat is that of all its equivalent wavevectors together. The modes nearest Γ also stand for the longer waves that the mesh misses, so their shares, and those of the lowest frequencies, depend on the mesh.", "Tunnelling between branches is in the conductivity, and is left out of the shares of the heat and of the medians.", "The grains' walls are taken to scatter every phonon. The values by axis within one grain have the bulk crystal's tunnelling.", "Wavevectors q are in the reciprocal axes of the conventional cell.", "The remaining notes are on the crystal's structure and ground state.", "The gap in r²SCAN is typically 20 to 30% too narrow, by our tests."], "values": {"conductivity_W_per_m_K": 17, "conductivity_by_axis_W_per_m_K": {"a": 22, "b": 22, "c": 7.8}, "isotopically_pure_conductivity_W_per_m_K": 17, "conductivity_in_100_nm_grains_W_per_m_K": 11, "conductivity_by_axis_within_one_100_nm_grain_W_per_m_K": {"a": 14, "b": 14, "c": 5.0}, "frequency_below_which_heat_is_carried_in_100_nm_grains_cm-1": {"50%": 127, "90%": 363}, "percent_of_heat_by_the_lowest_three_branches_in_100_nm_grains": 69, "lattice_thermal_diffusivity_mm2_per_s": 6.8, "isochoric_heat_capacity_MJ_per_m3_K": 2.49, "heat_carriers": {"median_free_path_nm": 35, "median_speed_km_per_s": 3.8, "median_lifetime_ps": 10.0, "percent_of_heat_capacity_that_carries_half_the_heat": 2.3}, "heat_carriers_along_the_best_direction": {"median_speed_km_per_s": 3.2, "median_lifetime_ps": 9.6, "percent_of_heat_capacity_that_carries_half_the_heat": 1.4}, "heat_carriers_along_the_worst_direction": {"median_speed_km_per_s": 2.2, "median_lifetime_ps": 13, "percent_of_heat_capacity_that_carries_half_the_heat": 0.76}, "frequency_below_which_heat_is_carried_cm-1": {"50%": 110, "90%": 291}, "percent_of_heat_by_frequency_cm-1": {"0 to 50": 11, "50 to 100": 30, "100 to 150": 31, "150 to 200": 11, "200 to 250": 4, "250 to 300": 3, "300 to 350": 2, "350 to 400": 4, "over 400": 4}, "percent_of_heat_by_branch": {"1": 19, "2": 24, "3": 35, "4": 3, "5": 3, "6": 1, "7 to 27": 15}, "modes_that_carry_the_most_heat": [{"branch": 3, "at": "q = (1/11, 0, 0)", "equivalent_wavevectors": 6, "frequency_cm-1": 61, "speed_km_per_s": 8.3, "lifetime_ps": 43, "percent_of_heat": 6.9}, {"branch": 3, "at": "q = (1/11, 0, 1/9)", "equivalent_wavevectors": 12, "frequency_cm-1": 70, "speed_km_per_s": 7.4, "lifetime_ps": 15, "percent_of_heat": 3.3}, {"branch": 2, "at": "q = (1/11, 0, 1/9)", "equivalent_wavevectors": 12, "frequency_cm-1": 41, "speed_km_per_s": 3.9, "lifetime_ps": 49, "percent_of_heat": 3.1}, {"branch": 1, "at": "q = (1/11, 0, 1/9)", "equivalent_wavevectors": 12, "frequency_cm-1": 40, "speed_km_per_s": 4.6, "lifetime_ps": 29, "percent_of_heat": 2.5}, {"branch": 3, "at": "q = (1/11, 1/11, 0)", "equivalent_wavevectors": 6, "frequency_cm-1": 104, "speed_km_per_s": 8.1, "lifetime_ps": 19, "percent_of_heat": 2.1}, {"branch": 3, "at": "q = (2/11, 0, 1/9)", "equivalent_wavevectors": 12, "frequency_cm-1": 122, "speed_km_per_s": 7.5, "lifetime_ps": 12, "percent_of_heat": 2.1}, {"branch": 3, "at": "q = (1/11, 1/11, 1/9)", "equivalent_wavevectors": 6, "frequency_cm-1": 101, "speed_km_per_s": 7.1, "lifetime_ps": 21, "percent_of_heat": 1.7}, {"branch": 3, "at": "q = (2/11, 0, 0)", "equivalent_wavevectors": 6, "frequency_cm-1": 120, "speed_km_per_s": 8.0, "lifetime_ps": 16, "percent_of_heat": 1.6}], "heat_capacity_weighted_anharmonic_linewidth_percent_of_frequency": 0.86, "cubic_forces_at_classical_thermal_displacements_percent_of_harmonic": 11, "four_phonon_percent_of_heat_carrying_phonons_scattering": 4, "tunnelling_percent_of_conductivity": 2}, "structure": {"cell": {"a": 4.841, "c": 5.098}, "sites": [["Ca", "1a", 0, 0, 0], ["As", "2d", "1/3", "2/3", 0.5], ["O", "6k", 0.3769, 0, 0.2981]], "relaxed_in": "r²SCAN", "starting_structure": "a calculated one from the Materials Project"}, "ground_state": {"method": "r²SCAN", "program": "dft", "energy_above_hull_meV_per_atom": 0, "magnetic_order": "none"}, "notes_on_the_results": {"notes": ["The conductivity would be 4% higher without four-phonon scattering, and unchanged in the relaxation-time approximation.", "Our own correction for the longest sound waves, which phono3py's mesh samples poorly, gives 9% of the conductivity.", "By the fitted force constants, the lowest optical mode at Γ is 194 cm⁻¹, moving the atoms mostly perpendicular to c, with 85% of its kinetic energy on Ca; and the lowest mode of the waves that double the cell, at A, is 79 cm⁻¹, moving the atoms mostly perpendicular to c, with 62% of its kinetic energy on As and 38% on O.", "A separate calculation of its harmonic spectrum, by frozen waves, found no imaginary mode at its own wavevectors."]}, "run_times": {"this_property": ["Drawing of randomly displaced supercells: 2 s on 4 vCPUs (AMD EPYC).", "r²SCAN single point, 104 runs: from 7 s (27 atoms, 9 k-points) to 31 s (45 atoms, 12 k-points) on 4 vCPUs (AMD EPYC), summing to 27 min.", "r²SCAN DFPT permittivity and Born charges with their ground state (9 atoms, 5×5×5 k-mesh, further k-points of its own for the field's response): 15 s on 4 vCPUs (AMD EPYC).", "phono3py and FourPhonon, phonon Boltzmann transport with three-phonon scattering and randomly sampled four-phonon processes, after a fit of force constants to given forces (9 atoms, 1,089 three-phonon q-points): 3.9 min on 16 vCPUs (AMD EPYC).", "Together these used 2.8 vCPU-hours."]}}